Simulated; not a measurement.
{"series": "Responses to fields and strains: Hf0.25Zr0.75O2 with n Sr on cation sites and n anion vacancies, in a cell of 32 formula units, stress-free", "what_changes": "the number n", "about": "These values are gathered from the members' own records, and the series may have further members that aren't given here. A pair of members is compared in the methods that have both. The methods disagree on it if two put it in opposite orders, each by more than any stated margin, and it's otherwise too close to tell if one is within that margin. Signs are counted likewise. A percentage is null where the mean size is within the margin. Agreement between methods doesn't show that they're right.", "quantities": [{"quantity": "the polar phase's mean static permittivity", "methods_and_checks": ["DFT, for one domain at 0 K, from structures that the learned potential PET-MAD proposed. Each functional has its own relaxations. Against measurements, the static permittivity of stress-free cells in r²SCAN+rVV10 had errors of −31 to +145% (8 values) in HfO2 and its alloys and −11 to +27% (6 values) in ZrO2 and its alloys."], "members": [{"member": "n = 0 (Zr24Hf8O64)", "r²SCAN+rVV10": 23.9, "r²SCAN": 24.7, "PBEsol": 25.3, "LDA": 23.6, "HSE06": 23.7}, {"member": "n = 1 (Zr24Hf7SrO63)", "r²SCAN+rVV10": 24.2, "r²SCAN": 25.1, "PBEsol": 25.6, "LDA": 24.0, "HSE06": 24.1}, {"member": "n = 2 (Zr23Hf7Sr2O62)", "r²SCAN+rVV10": 24.4, "r²SCAN": 25.4, "PBEsol": 25.7, "LDA": 24.1, "HSE06": 24.7}], "agreement": {"margin": 0.2, "all methods": {"on_each_member's_sign": {"agree": 3, "disagree": 0}, "on_each_pair's_order": {"agree": 2, "disagree": 0, "too_close_to_tell": 1}}, "r²SCAN against r²SCAN+rVV10": {"on_each_member's_sign": {"agree": 3, "disagree": 0}, "on_each_pair's_order": {"agree": 2, "disagree": 0, "too_close_to_tell": 1}, "mean_difference": 0.9, "mean_absolute_difference_as_percent_of_the_mean_size": 3.7, "mean_absolute_difference_in_changes_between_members_as_percent_of_their_mean_size": 40.0}, "PBEsol against r²SCAN+rVV10": {"on_each_member's_sign": {"agree": 3, "disagree": 0}, "on_each_pair's_order": {"agree": 2, "disagree": 0, "too_close_to_tell": 1}, "mean_difference": 1.37, "mean_absolute_difference_as_percent_of_the_mean_size": 5.7, "mean_absolute_difference_in_changes_between_members_as_percent_of_their_mean_size": 20.0}, "LDA against r²SCAN+rVV10": {"on_each_member's_sign": {"agree": 3, "disagree": 0}, "on_each_pair's_order": {"agree": 2, "disagree": 0, "too_close_to_tell": 1}, "mean_difference": -0.267, "mean_absolute_difference_as_percent_of_the_mean_size": 1.1, "mean_absolute_difference_in_changes_between_members_as_percent_of_their_mean_size": 20.0}, "HSE06 against r²SCAN+rVV10": {"on_each_member's_sign": {"agree": 3, "disagree": 0}, "on_each_pair's_order": {"agree": 2, "disagree": 0, "too_close_to_tell": 1}, "mean_difference": 0.0, "mean_absolute_difference_as_percent_of_the_mean_size": 0.8, "mean_absolute_difference_in_changes_between_members_as_percent_of_their_mean_size": 100.0}}}, {"quantity": "the polar phase's e33, in C/m²", "methods_and_checks": ["DFT, for one domain at 0 K, from structures that the learned potential PET-MAD proposed. Each functional has its own relaxations. Signs are for an axis along the polarisation, as counted from the fluorite structure. This quantity wasn't checked against measurements in HfO2 or ZrO2."], "members": [{"member": "n = 0 (Zr24Hf8O64)", "r²SCAN+rVV10": -1.59, "r²SCAN": -1.43, "PBEsol": -1.5, "LDA": -1.69, "HSE06": -1.38}, {"member": "n = 1 (Zr24Hf7SrO63)", "r²SCAN+rVV10": -1.56, "r²SCAN": -1.37, "PBEsol": -1.45, "LDA": -1.69, "HSE06": -1.3}, {"member": "n = 2 (Zr23Hf7Sr2O62)", "r²SCAN": -1.35, "PBEsol": -1.41, "LDA": -1.67, "HSE06": -1.25}]}, {"quantity": "the polar phase's d33 with its plane clamped, in pm/V", "methods_and_checks": ["DFT, for one domain at 0 K, from structures that the learned potential PET-MAD proposed. Each functional has its own relaxations. Signs are for an axis along the polarisation, as counted from the fluorite structure. This quantity wasn't checked against measurements in HfO2 or ZrO2."], "members": [{"member": "n = 0 (Zr24Hf8O64)", "r²SCAN+rVV10": -4.15, "r²SCAN": -3.69, "PBEsol": -4.05, "LDA": -4.45, "HSE06": -3.43}, {"member": "n = 1 (Zr24Hf7SrO63)", "r²SCAN+rVV10": -4.31, "r²SCAN": -3.74, "PBEsol": -4.13, "LDA": -4.67, "HSE06": -3.4}, {"member": "n = 2 (Zr23Hf7Sr2O62)", "r²SCAN": -3.98, "PBEsol": -4.28, "LDA": -4.88, "HSE06": -3.57}]}, {"quantity": "the tetragonal phase's mean static permittivity", "methods_and_checks": ["DFT, for one domain at 0 K, from structures that the learned potential PET-MAD proposed. Each functional has its own relaxations. Against measurements, the static permittivity of stress-free cells in r²SCAN+rVV10 had errors of −31 to +145% (8 values) in HfO2 and its alloys and −11 to +27% (6 values) in ZrO2 and its alloys."], "members": [{"member": "n = 0 (Zr24Hf8O64)", "r²SCAN+rVV10": 53.5, "r²SCAN": 65.2, "PBEsol": 56.6, "LDA": 42.8, "HSE06": 56.9}, {"member": "n = 1 (Zr24Hf7SrO63)", "note": "In r²SCAN+rVV10, r²SCAN, PBEsol and HSE06 the tetragonal cell has distorted with the cell's own period, and only 55 to 74% of the Hf and Zr that could have eight bonds keep them. That can halve its permittivity.", "r²SCAN+rVV10": 37.5, "r²SCAN": 40.5, "PBEsol": 37.1, "LDA": 39.0, "HSE06": 55.4}, {"member": "n = 2 (Zr23Hf7Sr2O62)", "note": "In r²SCAN+rVV10 it's nearer to the cubic phase than to the tetragonal one. In every method the tetragonal cell has distorted with the cell's own period, and only 44 to 53% of the Hf and Zr that could have eight bonds keep them. That can halve its permittivity.", "r²SCAN+rVV10": 32.2, "r²SCAN": 32.7, "PBEsol": 34.2, "LDA": 34.9, "HSE06": 30.7}], "agreement": {"margin": 0.4, "all methods": {"on_each_member's_sign": {"agree": 3, "disagree": 0}, "on_each_pair's_order": {"agree": 3, "disagree": 0}}, "r²SCAN against r²SCAN+rVV10": {"on_each_member's_sign": {"agree": 3, "disagree": 0}, "on_each_pair's_order": {"agree": 3, "disagree": 0}, "mean_difference": 5.07, "mean_absolute_difference_as_percent_of_the_mean_size": 12.3, "mean_absolute_difference_in_changes_between_members_as_percent_of_their_mean_size": 52.6}, "PBEsol against r²SCAN+rVV10": {"on_each_member's_sign": {"agree": 3, "disagree": 0}, "on_each_pair's_order": {"agree": 3, "disagree": 0}, "mean_difference": 1.57, "mean_absolute_difference_as_percent_of_the_mean_size": 4.5, "mean_absolute_difference_in_changes_between_members_as_percent_of_their_mean_size": 16.4}, "LDA against r²SCAN+rVV10": {"on_each_member's_sign": {"agree": 3, "disagree": 0}, "on_each_pair's_order": {"agree": 3, "disagree": 0}, "mean_difference": -2.17, "mean_absolute_difference_as_percent_of_the_mean_size": 12.1, "mean_absolute_difference_in_changes_between_members_as_percent_of_their_mean_size": 62.9}, "HSE06 against r²SCAN+rVV10": {"on_each_member's_sign": {"agree": 3, "disagree": 0}, "on_each_pair's_order": {"agree": 3, "disagree": 0}, "mean_difference": 6.6, "mean_absolute_difference_as_percent_of_the_mean_size": 18.5, "mean_absolute_difference_in_changes_between_members_as_percent_of_their_mean_size": 91.1}}}, {"quantity": "the monoclinic phase's mean static permittivity", "methods_and_checks": ["DFT, for one domain at 0 K, from structures that the learned potential PET-MAD proposed. Each functional has its own relaxations. Against measurements, the static permittivity of stress-free cells in r²SCAN+rVV10 had errors of −31 to +145% (8 values) in HfO2 and its alloys and −11 to +27% (6 values) in ZrO2 and its alloys."], "members": [{"member": "n = 0 (Zr24Hf8O64)", "r²SCAN+rVV10": 19.1, "r²SCAN": 19.5, "PBEsol": 20.0, "LDA": 19.0, "HSE06": 18.7}, {"member": "n = 1 (Zr24Hf7SrO63)", "r²SCAN+rVV10": 19.3, "r²SCAN": 19.7, "PBEsol": 20.2, "LDA": 19.0, "HSE06": 19.0}, {"member": "n = 2 (Zr23Hf7Sr2O62)", "r²SCAN+rVV10": 19.2, "r²SCAN": 19.7, "PBEsol": 20.2, "LDA": 18.9, "HSE06": 19.1}], "agreement": {"margin": 0.2, "all methods": {"on_each_member's_sign": {"agree": 3, "disagree": 0}, "on_each_pair's_order": {"agree": 0, "disagree": 0, "too_close_to_tell": 3}}, "r²SCAN against r²SCAN+rVV10": {"on_each_member's_sign": {"agree": 3, "disagree": 0}, "on_each_pair's_order": {"agree": 0, "disagree": 0, "too_close_to_tell": 3}, "mean_difference": 0.433, "mean_absolute_difference_as_percent_of_the_mean_size": 2.3, "mean_absolute_difference_in_changes_between_members_as_percent_of_their_mean_size": null}, "PBEsol against r²SCAN+rVV10": {"on_each_member's_sign": {"agree": 3, "disagree": 0}, "on_each_pair's_order": {"agree": 0, "disagree": 0, "too_close_to_tell": 3}, "mean_difference": 0.933, "mean_absolute_difference_as_percent_of_the_mean_size": 4.9, "mean_absolute_difference_in_changes_between_members_as_percent_of_their_mean_size": null}, "LDA against r²SCAN+rVV10": {"on_each_member's_sign": {"agree": 3, "disagree": 0}, "on_each_pair's_order": {"agree": 0, "disagree": 0, "too_close_to_tell": 3}, "mean_difference": -0.233, "mean_absolute_difference_as_percent_of_the_mean_size": 1.2, "mean_absolute_difference_in_changes_between_members_as_percent_of_their_mean_size": null}, "HSE06 against r²SCAN+rVV10": {"on_each_member's_sign": {"agree": 3, "disagree": 0}, "on_each_pair's_order": {"agree": 0, "disagree": 0, "too_close_to_tell": 3}, "mean_difference": -0.267, "mean_absolute_difference_as_percent_of_the_mean_size": 1.4, "mean_absolute_difference_in_changes_between_members_as_percent_of_their_mean_size": null}}}]}